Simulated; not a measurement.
{"formula": "Ca2TiTaO6", "space_group": "C2/m", "property": "refractive index and optical absorption", "method": {"name": "r²SCAN+U by independent particles, moved to HSE06's gap, without excitons, local fields, phonons or spin–orbit coupling", "program": "dft", "known_error": "We have no test on magnets, and in our tests on 54 other crystals with direct gaps over 1.2 eV, it missed the refractive index measured below the gap by 3% on average."}, "notes": ["In a magnet one shift for all transitions is crude, and those within an ion's own shell, which colour many such crystals, are missing.", "HSE06 can hold up moments and open a false gap in a compound that is really a metal, as many with one d electron or a mixed valence are.", "The onsets share the error of HSE06's gap. In our tests on seven magnetic oxides of Ti or V, HSE06's gap was 0.9 to 2.2 eV wider than the measured one.", "The remaining notes are on the crystal's structure and ground state.", "r²SCAN+U can choose the wrong magnetic order, or give one to a crystal that really has none.", "A U can give moments to a compound with one d electron that really has none, as it does the metal SrVO₃, and VO₂, whose ions really pair."], "caution": "Some of these results are doubtful; see the notes after them.", "structure": {"cell": {"a": 9.51, "b": 5.59, "c": 5.57, "beta": 126.03}, "sites": [["Ca", "4i", 0.25, 0, 0.7695], ["Ti", "2a", 0, 0, 0], ["Ta", "2d", 0, 0.5, 0.5], ["O", "4i", 0.2504, 0, 0.3496], ["O", "8j", 0.0551, 0.2539, 0.7984]], "relaxed_in": "r²SCAN+U (U = 1.4 eV on Ti)", "starting_structure": "a calculated one from the Alexandria database"}, "values": {"refractive_index_at_long_wavelengths": 2.16, "electronic_permittivity": 4.65, "refractive_index_at_589_nm": 2.31, "refractive_index_at_589_nm_by_polarisation": {"perpendicular to the bc plane": 2.14, "at 28° from b": 2.38, "at 28° from c": 2.39}, "birefringence_at_long_wavelengths": 0.116, "birefringence_at_589_nm": 0.242, "abbe_number": null, "onset_of_direct_absorption_at_1_per_μm_eV": 2.42, "onset_above_band_gap_eV": 0.8, "onset_of_direct_absorption_at_10_per_μm_eV": 2.92, "direct_absorption_at_589_nm_per_μm": 0.56, "efficiency_of_an_ideal_solar_cell_0.5_μm_thick_by_direct_absorption_percent": 12.5}, "ground_state": {"method": "r²SCAN+U", "program": "dft", "energy_above_hull_meV_per_atom": 8, "magnetic_order": "antiferromagnetic"}, "notes_on_the_results": {"notes": ["Every transition is moved up by 0.80 eV, which makes the least direct gap 1.86 eV, as in HSE06. The band gap in HSE06 is 1.62 eV, and without phonons nothing is absorbed between the two.", "The transition across r²SCAN+U's least direct gap is forbidden or nearly so: its Kane energy 2|p|²/m is under 0.01 eV. No transition at that point up to 3.0 eV higher has a mean Kane energy of 1 eV.", "Direct absorption that is under 1 per μm, but can still matter in a thick piece, begins at the least direct gap of 1.86 eV.", "Some polarisation reaches 1 per μm at 2.09 eV, and at 3.05 eV all of them do, a spread of 0.96 eV. The first polarisation lies at 38° from b and the last perpendicular to the bc plane, 74° apart.", "Up to 9 eV, the mean ε₂, smoothed by 0.1 eV, has peaks of 4.4 at 3.1 eV and 6.5 at 6.8 eV.", "Light of 589 nm lies above the direct gap, so the index there is the real part of a complex one, which we haven't tested and which can change fast with the wavelength. The mean index rises by 0.1543 from 656 to 486 nm, for an Abbe number of 8.5, which doesn't count, since the crystal absorbs at or near those wavelengths.", "Sunlight (AM1.5G) offers 24.7 mA/cm² above the band gap of 1.62 eV, of which a film 500 nm thick on a mirror, with no reflection at its front, absorbs 10.4 by direct transitions. With only the radiative loss of a perfect absorber with that gap, a film's efficiency would be 12.5%.", "The remaining notes are on the crystal's structure and ground state.", "The crystal lies 8 meV per atom above another structure of this formula, one from the Materials Project in space group P2_1/m."]}, "run_times": {"this_property": ["HSE06 single point with band energies (20 atoms, 32 k-points, bands at 1 k-point, spin-polarised): 79 s on 16 vCPUs (AMD EPYC).", "r²SCAN+U single point with independent-particle optics, 2 runs (20 atoms, 192 k-points, spin-polarised): 96 s (1 k-point for the optics, 66 empty bands) and 27 min (95 empty bands, k·p interpolation between the k-points) on 16 vCPUs (AMD EPYC).", "Together these used 7.9 vCPU-hours."]}}